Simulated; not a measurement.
{"formula": "MnO", "space_group": "Fm-3m", "property": "the elastic constants, and the bulk, shear and Young's moduli", "method": {"name": "small strains, starting from the crystal as relaxed in PBE+D3", "program": "our DFT code", "run_in": "PBE+D3", "as_run": ["Our DFT code strained the relaxed crystal, in PBE+D3."], "in_general": "The cell is strained slightly along each independent direction, its atoms are relaxed, and the elastic constants are read from the stresses, in the ground state's own method and magnetic order. The moduli are Hill's means for a dense polycrystal at 0 K. They say how a perfect crystal gives at first, and nothing of when it yields or breaks. Our DFT code, VASP or ABINIT gives the forces and stresses, and our own scripts fit the constants to them. Outside our DFT code they also relax the atoms, and they correct VASP's stress for its cutoff."}, "notes": ["Our DFT code strained the relaxed crystal, in PBE+D3."], "caution": "Some of these results are doubtful; see the notes after them.", "values": {"bulk_modulus_in_GPa": null, "shear_modulus_in_GPa": null, "Young's_modulus_in_GPa": null}, "structure": {"cell": {"a": 4.456}, "sites": [["Mn", "4a", 0, 0, 0], ["O", "4b", 0.5, 0.5, 0.5]], "relaxed_in": "PBE+D3", "starting_structure": "a measured one from the Crystallography Open Database"}, "notes_on_the_results": {"notes": ["Stiffness: no reliable result. The energy jumps in a strained cell, as it does where the electrons end in another state, so the stresses give no reliable elastic constants.", "A linear fit to the stresses all the same gives, in GPa, C₁₁ = 642, C₁₂ = 596, C₄₄ = 69.8 (atoms relaxed under strains of about 1%, averaged over magnetic domains). Hill's mean of those gives a bulk modulus of 612 GPa and a shear modulus of 44.8 GPa. These numbers may be far off, and don't count as results."], "on_the_method": {"caveats": ["D3's coefficients change steeply with this crystal's size, which may have given it a false cell, energy, modulus or magnetic order."]}}, "run_times": {"this_calculation": ["Our DFT code, PBE+D3 relaxation in a fixed cell for the elastic constants, 6 runs (4 atoms, 1,323 k-points, spin-polarised, 1 step): 4 to 29 s each on 16 vCPUs, summing to 67 s.", "Our DFT code, PBE+D3 relaxation in a fixed cell for the elastic constants (4 atoms, 1,323 k-points, spin-polarised, 1 step): 3 s on 4 vCPUs (Intel Xeon).", "Together these used 18 vCPU-minutes."]}}